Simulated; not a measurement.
{"formula": "PtIn6Ge2O9", "space_group": "Fm-3m", "property": "point defect", "of": {"defect": "Ge vacancy"}, "method": {"name": "HSE06 supercell at one k-point, with the atoms held where r²SCAN left them after a search in PBEsol, and corrected for its size", "program": "VASP 6.6.1, with our DFT code for the band gap and the permittivities, and pydefect 0.10.1 for the correction", "known_error": "This sort of defect wasn't checked systematically, but donors' levels deeper than 0.1 eV were 0.3 eV from measured ones on average, and anion vacancies' 0.5 eV; it binds localised holes less deeply than our study in r²SCAN, by up to 2 eV in the widest gaps."}, "notes": ["At a charge of −2 or above, the vacancy's holes can bond the anions around it in many ways. So further starting structures brought those anions together, or moved one towards the empty site. The most promising new structures, if any, were also relaxed in r²SCAN, and count where it finds them clearly lower. A still lower one isn't ruled out.", "Only the nearest neighbours are listed, so longer bonds may be left out.", "In such a compound of Pt, HSE06's gap may be too wide as well as too narrow, and the levels' depths err with it.", "The remaining notes are on the crystal's structure and ground state.", "The gap of an oxide of Zn, Cd, In or tetravalent Sn in r²SCAN is often half the real one."], "caution": "Some of these results are doubtful; see the notes after them.", "structure": {"cell": {"a": 10.1}, "sites": [["Pt", "4a", 0, 0, 0], ["In", "24e", 0.2615, 0, 0], ["Ge", "8c", 0.25, 0.25, 0.25], ["O", "4b", 0.5, 0.5, 0.5], ["O", "32f", 0.3504, 0.3504, 0.3504]], "relaxed_in": "r²SCAN", "starting_structure": "a measured one from the Crystallography Open Database"}, "values": {"host_band_gap_eV": 2.55, "stable_charges": null, "transition_levels": [{"charges": "+2/0", "above_valence_band_eV": null, "below_conduction_band_eV": null}, {"charges": "0/-2", "above_valence_band_eV": null, "below_conduction_band_eV": null}, {"charges": "-2/-4", "above_valence_band_eV": null, "below_conduction_band_eV": null}]}, "ground_state": {"method": "r²SCAN", "program": "our DFT code", "energy_above_hull_meV_per_atom": 0, "magnetic_order": "none"}, "notes_on_the_results": {"notes": ["Charges from +2 to −4 were calculated, in a supercell of 72 atoms whose images lie 10.1 Å apart. There, at one mean-value k-point, away from Γ, VASP relaxed 29 defect structures with PBEsol, and then, with r²SCAN, the best at each charge that the defect held. A relaxation stops, often at its first step in the second functional, once it is predicted to gain under 4 meV more in the first or 8 meV in the second, and that gain is counted. One that runs out of steps may have up to 50 meV left. The size correction (after Kumagai and Oba) uses a static permittivity of 18.4.", "VASP then ran HSE06 on five of the defect's structures and on the perfect cell, with the atoms held. Those are the states that were stable in r²SCAN or might become so, and the hybrid hasn't tested any other charge. The valence-band top is the perfect cell's highest level, moved by r²SCAN's step from its k-point to the true top, and the gap of 2.5 eV is HSE06's by our DFT code. These values leave out spin–orbit coupling, which narrows the ground state's gap by 0.09 eV.", "As the Fermi level rises through the gap, the defect's charge seems to go from +2 to 0, then −2, then −4. (+2/0) isn't settled, and came out 0.40 eV above the valence-band top and 2.15 eV below the conduction-band bottom. It takes more than one electron at once, and there the charge +1 lies at most 0.40 eV higher (which is what a free hole adds to the charge of 0), so the size of any negative U isn't known. (0/−2) isn't settled: at a charge of −1, its hole might trap itself in so polar a crystal, and no distortion that would trap it was calculated. Whatever that state's energy, the charges 0 and −2 cross 0.54 eV above the valence-band top and 2.00 eV below the conduction-band bottom. The charge of 0 may not be stable at all, since the state at a charge of −1 may lie lower. (−2/−4) isn't settled: at a charge of −3, the study in r²SCAN, with self-interaction taken out, traps its hole, and the hybrid binds it less than that study does, and by under 0.6 eV if at all, on a structure from that study. Whatever that state's energy, the charges −2 and −4 cross 0.66 eV above the valence-band top and 1.89 eV below the conduction-band bottom. The charge of −2 may not be stable at all, since the state at a charge of −3 may lie lower.", "Counting from the valence-band top, the study from r²SCAN's energies, in the same gap, has (+2/0) at 0.27 eV; (0/−3) unsettled at 0.36 eV; (−3/−4) at 1.03 eV. That study's energy at a charge of −3 isn't plain r²SCAN's, whose self-interaction tends to spread a carrier. The trapped hole's energy is taken from its orbital, as calculated in the same structure without that carrier.", "At a charge of −4, its 4 nearest O (at first 1.76 Å away) move about 0.2 Å outwards. At a charge of −2, its 4 nearest O (at first 1.76 Å away) move by up to 0.2 Å outwards and 0.2 Å inwards, and two O have formed a bond of 1.46 Å. At a charge of 0, one O atom nearby moves 1.7 Å, into the empty site, and then has 2 O at 1.46 Å, while one other O atom moves 0.9 Å towards the site. At a charge of +2, one O atom nearby moves 1.5 Å, into the empty site, and then has 2 O at 1.39 to 1.46 Å, while 3 other O atoms move 0.8 to 1.5 Å towards the site, and 4 atoms have between them formed 3 O–O bonds of 1.39 to 1.46 Å.", "At a charge of +2, HSE06 leaves a force of 0.9 eV/Å, net of any in the perfect cell, on an atom, so that state might gain up to some tenths of an eV by relaxing. With self-interaction taken out, the study in r²SCAN traps a hole 1.03 eV from the valence-band top, at a charge of −3. Methods can differ by half an eV or more on such a carrier, even on one structure.", "These further numbers aren't settled. A state at a charge of −3 isn't counted, since a carrier is bound less than in r²SCAN with its self-interaction taken out. If it is counted, then by HSE06's own states, at +2, 0, −2, −3 and −4, the metastable (−3/−4) lies 0.45 eV above the valence-band top."]}, "run_times": {"this_property": ["Our DFT code, r²SCAN single point (18 atoms, 4×4×4 k-mesh): 7 s on 4 vCPUs (AMD EPYC 9R45).", "Our DFT code, HSE06 single point with band energies (18 atoms, 4×4×4 k-mesh, bands at 1 k-point): 59 s on 16 vCPUs (AMD EPYC).", "Our DFT code, r²SCAN single point with band energies (18 atoms, 4×4×4 k-mesh, bands at 4 k-points): 13 s on 4 vCPUs (Intel Xeon Platinum 8259CL).", "Our DFT code, r²SCAN DFPT Γ-point phonons, permittivity and Born charges with their ground state (18 atoms, 4×4×4 k-mesh, further k-points of its own for the field's response): 40 s on 16 vCPUs (AMD EPYC).", "pydefect, finite-size charge corrections, 34 runs: 2 to 4 s each on 4 vCPUs, summing to 90 s.", "Its runs, timed or not, include those on the perfect crystal, and the semilocal search for the defect's structures."]}}